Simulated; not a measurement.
{"formula": "ScSb3S6", "space_group": "P2_1/m", "property": "band gap", "method": {"name": "HSE06, without phonons or spin–orbit coupling, but for the values that name the coupling", "program": "dft", "known_error": "In our tests on 150 semiconductors to which it gave 1 to 4 eV, HSE06 missed the measured gap by 0.3 eV on average, and was up to about 1 eV too narrow in ionic ones."}, "notes": ["HSE06's band edges were sought on its k-mesh, at points where the ground state's bands lie at or near their edges, and where its own levels pointed to a narrower gap. So a place that symmetry doesn't fix is usually taken from those bands, and is only rough.", "The change that spin–orbit coupling makes to the gap is from HSE06 made self-consistent with it.", "Coordinates of k are in the reciprocal axes of the conventional cell."], "structure": {"cell": {"a": 10.998, "b": 3.721, "c": 11.532, "beta": 97.74}, "sites": [["Sc", "2e", 0.1814, 0.25, 0.0227], ["Sb", "2e", 0.3367, 0.25, 0.4043], ["Sb", "2e", 0.5734, 0.25, 0.1648], ["Sb", "2e", 0.9869, 0.25, 0.7122], ["S", "2e", 0.1138, 0.25, 0.4342], ["S", "2e", 0.2728, 0.25, 0.7954], ["S", "2e", 0.6306, 0.25, 0.4496], ["S", "2e", 0.6298, 0.25, 0.9667], ["S", "2e", 0.7981, 0.25, 0.8036], ["S", "2e", 0.9544, 0.25, 0.1003]], "relaxed_in": "r²SCAN+rVV10", "starting_structure": "a calculated one from the Alexandria database"}, "values": {"band_gap_eV": 1.41, "gap_type": "direct", "valence_top_at": "near k = (0.14, 0, 0.09)", "conduction_bottom_at": "near k = (0.14, 0, 0.09)", "least_direct_gap_eV": 1.41, "band_gap_with_spin_orbit_eV": 1.38, "least_direct_gap_with_spin_orbit_eV": 1.38}, "ground_state": {"method": "r²SCAN+rVV10", "program": "dft", "energy_above_hull_meV_per_atom": 50, "band_gap_eV": 0.96, "band_gap_with_spin_orbit_eV": 0.94, "magnetic_order": "none"}, "notes_on_the_results": {"notes": ["The valence bands are as high at Γ, to within 0.01 eV."]}, "run_times": {"this_property": ["HSE06 single point with band energies (20 atoms, 36 k-points, bands at 2 k-points): 31 s on 32 vCPUs (AMD EPYC).", "HSE06 single point with band energies (20 atoms, 15 k-points, bands at 2 k-points): 28 s on 16 vCPUs (AMD EPYC).", "HSE06+SOC single point with band energies (20 atoms, 15 k-points, bands at 2 k-points): 1.9 min on 32 vCPUs (AMD EPYC).", "Together these used 86 vCPU-minutes."]}}